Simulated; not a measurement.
{"formula": "Na2YbNb2O7", "space_group": "Imm2", "property": "band gap", "method": {"name": "HSE06, without phonons or spin–orbit coupling", "program": "dft", "known_error": "In our tests on two compounds of divalent ytterbium, HSE06's gap without spin–orbit coupling was 0.3 and 0.85 eV narrower than the measured one."}, "notes": ["HSE06 with spin–orbit coupling isn't set up here for magnets.", "Spin–orbit coupling, which is left out, may change this gap.", "Coordinates of k are in the reciprocal axes of the conventional cell.", "The remaining notes are on the crystal's structure and ground state.", "r²SCAN binds trivalent Yb too weakly, by about 0.6 eV for each Yb atom beyond its usual error, and divalent YbCl₂ by 0.4, in our tests against measurement. It also puts Yb's filled 4f levels too high, which narrows the gap of a compound of divalent Yb or closes it.", "Without a U, r²SCAN can turn an insulating oxide or halide with moments into a metal.", "r²SCAN can give a metal moments that are too large, or that the real one lacks, and can choose the wrong order."], "caution": "Some of these results are doubtful; see the notes after them.", "values": {"band_gap_eV": 0.62, "gap_type": "indirect", "valence_top_at": "zone-boundary point k = (0.5, 0.5, 0.5)", "conduction_bottom_at": "Γ", "least_direct_gap_eV": 0.69, "least_direct_gap_at": "Γ", "band_gap_with_spin_orbit_eV": null}, "structure": {"cell": {"a": 3.969, "b": 19.319, "c": 4.096}, "sites": [["Na", "4d", 0, 0.2566, 0], ["Yb", "2a", 0, 0, 0.3966], ["Nb", "4d", 0, 0.3961, 0.4605], ["O", "2b", 0, 0.5, 0.5535], ["O", "4d", 0, 0.0896, -0.0174], ["O", "4d", 0, 0.2999, 0.5023], ["O", "4d", 0, 0.406, -0.0029]], "relaxed_in": "r²SCAN", "starting_structure": "a calculated one from the Alexandria database"}, "ground_state": {"method": "r²SCAN", "program": "dft", "energy_above_hull_meV_per_atom": 77, "band_gap_eV": 0.0, "band_gap_with_spin_orbit_eV": 0.0, "magnetic_order": "ferromagnetic", "kind_of_order_is_decided_in_this_method": false}, "notes_on_the_results": {"notes": ["HSE06 loses the moments that r²SCAN has, so its result is for a state without any.", "The structure was relaxed as a metal's, since r²SCAN leaves it no gap.", "The remaining notes are on the crystal's structure and ground state.", "The crystal's relaxation moved far from the starting structure.", "The magnetic order is undecided, since the lowest states are too close to rank with confidence.", "Spin–orbit coupling takes the ground state's density of states at the Fermi level from 0.45 to 0.77 per eV per atom. So large a change may come from a sharp peak, and is then unreliable.", "Spin–orbit coupling takes the ground state's largest spin moment from 0.28 to 0.18 μB."]}, "run_times": {"this_property": ["HSE06 single point with band energies, 2 runs (12 atoms, 147 k-points, spin-polarised): 5.5 min (bands at 4 k-points) and 12 min (bands at 9 k-points) on 16 vCPUs (Intel Xeon).", "PBEsol+U single point (12 atoms, 25 k-points, spin-polarised): 39 s on 4 vCPUs (Intel Xeon).", "HSE06 single point (12 atoms, 147 k-points, spin-polarised): 4.3 min on 16 vCPUs (Intel Xeon).", "Together these used 5.7 vCPU-hours."]}}